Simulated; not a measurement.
{"formula": "Zr8Pd3Au", "space_group": "P4/mmm", "property": "electric field gradients and quadrupole couplings", "method": {"name": "r²SCAN", "program": "our DFT code", "known_error": "These runs use's own PAW data, which differ from the ground state's."}, "notes": ["The gradients are for atoms at rest. Vzz is the tensor's principal value of largest size. A coupling is the size of eQVzz/h, for the isotope's tabulated quadrupole moment Q (Stone, IAEA, INDC(NDS)-0833, 2021). A site's number counts its element's sites in the structure's order.", "Spin–orbit coupling is left out, which can move the gradients at and beside Au. In our tests it moved some heavy elements' by next to nothing, and Bi's in Bi₂Se₃ by over half."], "values": {"sites": {"Zr1": {"Vzz_1e21_V_per_m2": 3.55, "asymmetry": 0.0, "isotope": "91Zr", "quadrupole_coupling_size_MHz": 15.1, "highest_NQR_line_MHz": 4.54}, "Zr2": {"Vzz_1e21_V_per_m2": 1.98, "asymmetry": 0.0, "isotope": "91Zr", "quadrupole_coupling_size_MHz": 8.44, "highest_NQR_line_MHz": 2.53}, "Zr3": {"Vzz_1e21_V_per_m2": 3.48, "asymmetry": 0.0, "isotope": "91Zr", "quadrupole_coupling_size_MHz": 14.8, "highest_NQR_line_MHz": 4.44}, "Zr4": {"Vzz_1e21_V_per_m2": 2.0, "asymmetry": 0.0, "isotope": "91Zr", "quadrupole_coupling_size_MHz": 8.53, "highest_NQR_line_MHz": 2.56}, "Pd1": {"Vzz_1e21_V_per_m2": -6.49, "asymmetry": 0.0, "isotope": "105Pd", "quadrupole_coupling_size_MHz": 104, "highest_NQR_line_MHz": 31.1}, "Pd2": {"Vzz_1e21_V_per_m2": -6.62, "asymmetry": 0.0, "isotope": "105Pd", "quadrupole_coupling_size_MHz": 106, "highest_NQR_line_MHz": 31.7}, "Au": {"Vzz_1e21_V_per_m2": -21.4, "asymmetry": 0.0, "Vzz_axis": "along c", "isotope": "197Au", "quadrupole_coupling_size_MHz": 283, "highest_NQR_line_MHz": 141}}}, "structure": {"cell": {"a": 3.325, "c": 22.032}, "sites": [["Zr", "2g", 0, 0, 0.1689], ["Zr", "2g", 0, 0, 0.3231], ["Zr", "2h", 0.5, 0.5, 0.0771], ["Zr", "2h", 0.5, 0.5, 0.4164], ["Pd", "1a", 0, 0, 0], ["Pd", "2h", 0.5, 0.5, 0.2466], ["Au", "1b", 0, 0, 0.5]], "relaxed_in": "r²SCAN", "starting_structure": "a guess, made by putting other elements into another crystal's structure, and relaxing or resizing it with learned potentials"}, "ground_state": {"method": "r²SCAN", "program": "our DFT code", "energy_above_hull_meV_per_atom": 2, "magnetic_order": "none"}, "notes_on_the_results": {"notes": ["By Löwdin's projections in our DFT code, Au's d orbitals hold 9.57 electrons, and dxy + dx²−y² − (dxz + dyz)/2 − dz² is −0.01, with z along the axis of Vzz. These counts move charge from anions to cations, so they compare only between sites with like neighbours, and to about 0.03 electron. A positive imbalance makes Vzz more positive, but uneven p orbitals, which aren't counted, often outweigh it.", "The gradient at Pd1 and Pd2 is what is left of large parts that cancel. In our repeats of gradients over 0.3 × 10²¹ V/m² that passed our other checks, our DFT code's and VASP's sizes differed by over a quarter at 3 of 36 sites of Pd.", "The gradient at Au is less sure than the known error says. Those of linear gold(I) were 11 to 38% too small, and those of square-planar gold(III) up to 1.9 mm/s off, most of all where the measured one is near zero.", "At Zr1, Zr2, Zr3, Zr4, Pd1 and Pd2, a coarser mesh of k-points may change the gradient by up to a quarter, or by 0.04 × 10²¹ V/m² where it is small."]}, "run_times": {"this_property": ["Our DFT code, r²SCAN single point with electric field gradients (12 atoms, 784 k-points): 68 s on 4 vCPUs (Intel Xeon).", "Our DFT code, r²SCAN single point with electric field gradients on a coarser k-mesh as a check (12 atoms, 484 k-points): 52 s on 4 vCPUs (Intel Xeon).", "Our DFT code, r²SCAN single point (12 atoms, 484 k-points): 50 s on 4 vCPUs (AMD EPYC).", "Together these used 11 vCPU-minutes."]}}